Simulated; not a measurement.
{"formula": "NpHBr5", "space_group": "C2/c", "property": "band gap", "method": {"name": "HSE06, without phonons or spin–orbit coupling", "program": "dft", "known_error": "We have no test on such magnets, and in our tests on four magnetic dioxides of actinides HSE06 missed the measured gap by 0.3 eV on average."}, "notes": ["Spin–orbit coupling, which is left out, splits a partly filled f shell, and may change this gap markedly.", "Coordinates of k are in the reciprocal axes of the conventional cell.", "The remaining notes are on the crystal's structure and ground state.", "A partly filled 5f shell has several states in r²SCAN, and a calculation can end in one that is up to 0.1 eV per atom above the lowest, with another gap and another ranking of the magnetic orders.", "The ground state's moments on neptunium are the spins alone, without the orbital moments that spin–orbit coupling brings. The real moments on neptunium, and their order, may be quite different, or they may vanish.", "r²SCAN puts the filled 5f levels of neptunium too high and the empty ones too low, so the real gap may be much wider than r²SCAN's, as it was by 1.5 to 2 eV in our tests of three dioxides.", "r²SCAN+rVV10 can choose the wrong magnetic order, or give one to a crystal that really has none."], "caution": "The crystal's structure or ground state is in some doubt; see the notes after the results.", "structure": {"cell": {"a": 7.159, "b": 13.198, "c": 9.533, "beta": 107.25}, "sites": [["Np", "4c", 0.25, 0.25, 0], ["H", "4e", 0, 0.149, 0.25], ["Br", "4e", 0, 0.65, 0.25], ["Br", "8f", 0.0596, 0.1422, 0.4365], ["Br", "8f", 0.2013, 0.4041, 0.1639]], "relaxed_in": "r²SCAN+rVV10", "starting_structure": "a calculated one from the Alexandria database"}, "values": {"band_gap_eV": 2.52, "gap_type": "direct", "valence_top_at": "zone-boundary point k = (0, 1, 0)", "conduction_bottom_at": "zone-boundary point k = (0, 1, 0)", "least_direct_gap_eV": 2.52, "band_gap_with_spin_orbit_eV": null}, "ground_state": {"method": "r²SCAN+rVV10", "program": "dft", "energy_above_hull_meV_per_atom": 30, "band_gap_eV": 1.27, "band_gap_with_spin_orbit_eV": 1.23, "magnetic_order": "ferromagnetic", "kind_of_order_is_decided_in_this_method": false}, "notes_on_the_results": {"notes": ["Both edges belong to the majority spin.", "HSE06 with spin–orbit coupling isn't set up here for magnets. The change that the coupling makes in r²SCAN+rVV10 would leave a gap of 2.48 eV, but what it does to this partly filled shell there needn't hold in HSE06.", "The remaining notes are on the crystal's structure and ground state.", "The magnetic order is undecided, since the lowest states are too close to rank with confidence."]}, "run_times": {"this_property": ["HSE06 single point with band energies, 2 runs (14 atoms, 18 k-points, bands at 4 k-points, spin-polarised): 2.7 to 2.8 min each on 16 vCPUs (AMD EPYC).", "PBEsol+U single point, 2 runs (14 atoms, 8 k-points, spin-polarised): 12 s to 2.5 min each on 4 vCPUs (Intel Xeon).", "PBEsol+U search for the lowest filling of the orbitals (14 atoms, 8 k-points, spin-polarised, light settings): 5.0 min on 4 vCPUs (Intel Xeon).", "Together these used 2.0 vCPU-hours."]}}